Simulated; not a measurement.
{"formula": "TlCuThTe3", "space_group": "Cmcm", "property": "Bader charges", "method": {"name": "r²SCAN+rVV10, with Bader's analysis of the density", "program": "our DFT code", "known_error": "In our tests on over 100 crystals, our DFT code's and VASP's mean charges of an element differed by 0.01 e in the median, and by about 0.3 e at most, in perchlorates, where our DFT code's match a calculation with all the electrons."}, "notes": ["A Bader charge is not an oxidation state: in a salt it's usually smaller, and in an alloy it also counts how the atoms share the space.", "Our own script averages the atoms' charges, and gives any maximum of the density on a bond between two like atoms of a non-metal or metalloid to those atoms.", "The values leave out spin–orbit coupling.", "The remaining notes are on the crystal's structure and ground state.", "r²SCAN+rVV10 puts Cu's and Ag's filled d levels too high, so such a compound's gap is typically 0.6 to 1.1 eV too narrow, and can close."], "structure": {"cell": {"a": 4.366, "b": 15.174, "c": 11.509}, "sites": [["Tl", "4c", 0, 0.2483, 0.25], ["Cu", "4c", 0, 0.5316, 0.25], ["Th", "4a", 0, 0, 0], ["Te", "4c", 0, 0.927, 0.25], ["Te", "8f", 0, 0.3623, 0.5686]], "relaxed_in": "r²SCAN+rVV10", "starting_structure": "a calculated one from the Open Quantum Materials Database"}, "values": {"mean_charges_e": {"Tl": 0.54, "Cu": 0.13, "Th": 2.0, "Te": -0.89}, "mean_basin_volumes_Å3": {"Tl": 30.9, "Cu": 16.5, "Th": 23.2, "Te": 40.0}}, "ground_state": {"method": "r²SCAN+rVV10", "program": "our DFT code", "energy_above_hull_meV_per_atom": 0, "magnetic_order": "none"}, "run_times": {"this_property": ["Our DFT code, r²SCAN+rVV10 single point with Bader charges (12 atoms, 120 k-points): 49 s on 4 vCPUs (Intel Xeon)."]}}